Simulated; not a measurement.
{"formula": "CeOs2B2", "space_group": "Fddd", "property": "barrier to an atom's migration", "of": {"atom": "B", "mechanism": "vacancy", "path": "the easiest"}, "method": {"name": "r²SCAN in a supercell, on paths from nudged elastic bands in the learned potential PET-OMat", "program": "The DFT code, with UPET 0.3.1 and ASE 3.30 for the paths", "known_error": ""}, "notes": ["The barrier is the least energy, above the lowest form of one isolated vacancy, at which the hops that were found join into an endless path. The energy to make the vacancy, its binding to other defects, and zero-point motion are left out.", "The supercell has 60 atoms and repeats every 9.0 Å, with the crystal's lattice held. The vacancy is neutral, since the crystal is a metal.", "The potential's own figures and the size corrections come from structures that the learned potential PET-OMat relaxed and DFT didn't. The potential was trained on PBE.", "Each energy has its own size correction, for the strain between the defect and its periodic copies, which the potential finds in a cell of 240 atoms.", "The search follows a limited number of forms and hops, and can miss a lower path.", "Fixed settings of the search for hops, unless a run says otherwise: BFGS relaxes the defect's forms to 0.015 eV/Å or for 150 steps, whichever comes first. Each hop is first relaxed halfway along, in up to 5 of the roomiest ways past the atoms in between. Only hops that may bear on a barrier, and a few more, get a band, by one of those ways. Another way gets one only if its middle lies below that band's top, so a lower way can be missed. A band starts with 5 to 9 images between its ends, and has springs of 1 eV/Å² and the improved tangent. FIRE moves it to 0.3 eV/Å or for 25 steps, and then, with its top image climbing and looser limits for the others, to 0.04 eV/Å or for 80 steps. A band that passes a resting place is split there. A top image that hasn't settled is then moved on its own, by BFGS. A hop is given up if its ends relax to other places, if over 0.12 eV/Å is left on its top image, or if an atom jumps over 2.2 Å between images. In a larger cell BFGS relaxes each form and saddle to 0.01 eV/Å or for 110 steps, with a saddle kept from moving along its unstable mode, or along its band if none is found. It counts as lost there if its fastest atom's distance to one of its 4 nearest neighbours changes by over 0.3 Å. Any band still running 120 minutes into the search is stopped, and so is any relaxation at 180 minutes.", "Fixed settings of the denser bands in PET-OMat: up to 12 hops that still have no saddle, and may decide the easiest path or the barrier that was asked for, get such bands from two starts, and keep the lower. Those have 7 to 35 images between their ends, whatever number the run has set, and springs of 5 eV/Å². FIRE moves them whole for up to 250 steps, and only then do their top images climb, by BFGS. They are given up 220 minutes into the search, and in this potential the search's other two limits on time are 180 minutes longer than usual.", "Fixed settings of DFT's correction of a hop: it takes up to 10 quasi-Newton steps, which start from the potential's force constants and move no atom over 0.2 Å. They end once the next is predicted to change the energy by under 0.02 eV, or 0.06 after the last that is allowed, and that change is added. A saddle whose first forces reach 0.15 eV/Å (rms) is also tested by a step off it, if any step is left.", "The values leave out spin–orbit coupling.", "The remaining notes are on the crystal's structure and ground state.", "r²SCAN leaves the 4f electron of trivalent Ce at the Fermi level, which can make an insulator a metal. A partly filled 4f shell has several states in r²SCAN, and a calculation can end in one that is up to 0.1 eV per atom above the lowest.", "r²SCAN can give a metal moments that are too large, or that the real one lacks, and can choose the wrong order."], "caution": "The crystal's structure or ground state is in some doubt; see the notes after the results.", "values": {"barrier_eV": 3.3, "path_crosses_the_crystal": "along ⟨101⟩, or along a like direction in a separate row", "hops_calculated_in_DFT": [{"between": "two B sites", "length_Å": 3.19, "direction": "along ⟨212⟩", "saddle_above_the_lowest_form_eV": 3.3}, {"between": "two B sites", "length_Å": 3.75, "direction": "along ⟨111⟩", "saddle_above_the_lowest_form_eV": 4.0}], "neighbours_of_the_moving_atom": {"at_the_limiting_saddle": "2 Os at 1.89 Å", "nearest_other_atom_there": "Os at 2.48 Å", "nearest_Os_there_had_they_not_moved": "1.40 Å", "nearest_Os_when_it_is_on_its_lattice_site": "4 at 2.08 to 2.16 Å"}, "size_correction_in_the_barrier_eV": -0.04, "by_the_learned_potential_alone": {"barrier_eV": 3.11, "energies_along_the_limiting_hop_without_size_correction_eV": [0.01, 0.03, 0.24, 1.51, 2.82, 3.15, 2.8, 1.46, 0.23, 0.02, 0.0], "limiting_hop_bows_by_Å": 0.5}}, "structure": {"origin_choice": 2, "cell": {"a": 6.608, "b": 9.008, "c": 10.028}, "sites": [["Ce", "8a", 0.125, 0.125, 0.125], ["Os", "16g", 0.125, 0.125, 0.4872], ["B", "16f", 0.125, 0.4405, 0.125]], "relaxed_in": "r²SCAN", "starting_structure": "a calculated one from the Materials Project"}, "ground_state": {"method": "r²SCAN", "program": "dft", "energy_above_hull_meV_per_atom": 0, "magnetic_order": "ferromagnetic", "kind_of_order_is_decided_in_this_method": false}, "notes_on_the_results": {"notes": ["The supercell's net moment is 4.8 μB with the vacancy at rest, and 5.6 at the saddle. Each was started from one pattern of spins, and other states of the spins or orbitals, which weren't searched, could shift the barrier.", "On the potential's vacancy and saddle, r²SCAN found forces of 0.20 eV/Å (rms). Relaxing them in r²SCAN moved atoms by up to 0.08 Å. That took 1 step for the vacancy and 2 steps for the saddle.", "Of 5 candidate hops, the potential has a finished band for each. With no correction for the cell's size, it has the limiting hop's top at 3.15 eV. The lowest hops that this calculation left to the potential are one of 4.56 Å, with its top at 3.50 eV; one of 3.32 Å along b, at 3.53 eV; one of 3.51 Å in the ab plane, at 3.89 eV.", "Joining hops into one network in all three directions takes 4.00 eV, by a calculation that rests partly on structures which only the potential relaxed.", "The potential's own barrier is rough, as any over 3 eV is, since a potential learns few cells that are so squeezed. The cells of the vacancy and the saddle may have ended in different states of their partly filled f shells, which would shift the barrier. PET-OMat takes no spins as input, and learned mostly from parallel ones.", "In the supercell the potential has 3.15 eV for the saddle that limits its own easiest path, and on the same structures, with no atom moved, a second potential, MACE-MPA-0, has 3.08 eV.", "The remaining notes are on the crystal's structure and ground state.", "The magnetic order is undecided, since the lowest states are too close to rank with confidence."]}, "run_times": {"this_property": ["The learned potential PET-OMat, relaxations and nudged elastic bands for a vacancy's hops, then single points of the smaller cell in MACE-MPA-0 (59 atoms, at least 5 paths, minima and saddles relaxed again with 239 atoms): 10 min on 16 vCPUs (Intel Xeon).", "The learned potential PET-OMat, finite-difference Hessian to precondition DFT's steps, 3 runs (59 atoms): 34 to 43 s each on 4 vCPUs (AMD EPYC), summing to 1.9 min.", "r²SCAN single point, 11 runs (59 atoms, 72 k-points, spin-polarised): 5.1 to 9.1 min each on 16 vCPUs, summing to 77 min.", "Together these used 23 vCPU-hours."]}}